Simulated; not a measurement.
{"formula": "Rb2TiF5", "space_group": "Immm", "property": "band gap", "method": {"name": "HSE06, without phonons or spin–orbit coupling", "program": "dft", "known_error": "In our tests on 44 magnetic insulators of 3d metals, HSE06 missed the measured gap, mostly an edge of absorption, by 0.7 eV on average, and was usually too wide."}, "notes": ["Whether the gap is direct is judged in the zone of the magnetic cell, which is twice as large as the crystal's primitive cell and folds its bands.", "Excitations within a partly filled d shell can absorb light far below this gap.", "The remaining notes are on the crystal's structure and ground state.", "r²SCAN+U can choose the wrong magnetic order, or give one to a crystal that really has none.", "A U can give moments to a compound with one d electron that really has none, as it does the metal SrVO₃, and VO₂, whose ions really pair."], "values": {"band_gap_eV": 3.31, "gap_type": "direct", "least_direct_gap_eV": 3.31, "sizes_of_the_largest_moments_within_atomic_spheres_μB": {"Ti": 0.72}}, "structure": {"cell": {"a": 4.112, "b": 6.226, "c": 11.736}, "sites": [["Rb", "4i", 0, 0, 0.3324], ["Ti", "2a", 0, 0, 0], ["F", "2b", 0, 0.5, 0.5], ["F", "8l", 0, 0.2157, 0.1218]], "relaxed_in": "r²SCAN+U (U = 1.4 eV on Ti)", "starting_structure": "a calculated one from the Alexandria database"}, "ground_state": {"method": "r²SCAN+U", "program": "dft", "energy_above_hull_meV_per_atom": 5, "band_gap_eV": 2.06, "magnetic_order": "antiferromagnetic"}, "notes_on_the_results": {"notes": ["The remaining notes are on the crystal's structure and ground state.", "The crystal's relaxation began in space group C2/m with 8 atoms in the primitive cell, and ended within 0.03 Å of the higher symmetry of space group Immm."]}, "run_times": {"this_property": ["HSE06 single point with band energies (16 atoms, 3×3×3 k-mesh, bands at 7 k-points, spin-polarised): 55 s on 16 vCPUs (Intel Xeon)."]}}